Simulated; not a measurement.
{"formula": "C12H16Br2O2", "space_group": "P-1", "property": "Bader charges", "method": {"name": "r²SCAN+rVV10, with Bader's analysis of the density", "program": "our DFT code", "known_error": "In our tests on over 100 crystals, our DFT code's and VASP's mean charges of an element differed by 0.01 e in the median, and by about 0.3 e at most, in perchlorates, where our DFT code's match a calculation with all the electrons."}, "notes": ["Sites are numbered by element in the order of the structure's list, and are given only where an element's atoms differ by 0.05 e or more.", "A Bader charge is not an oxidation state: in a salt it's usually smaller, and in an alloy it also counts how the atoms share the space.", "Our own script averages the atoms' charges, and gives any maximum of the density on a bond between two like atoms of a non-metal or metalloid to those atoms.", "The remaining notes are on the crystal's structure and ground state.", "In a crystal of molecules, the gap in r²SCAN+rVV10 was typically 35 to 45% narrower than by G₀W₀ in our tests."], "values": {"mean_charges_e": {"C": 0.17, "H": 0.04, "O": -1.18, "Br": -0.15}, "charges_of_unlike_sites_e": {"C1": 0.01, "C2": 1.02, "C3": -0.03, "C4": -0.04, "C5": 0.07, "C6": 0.0, "C7": 1.03, "C8": -0.02, "C9": -0.05, "C10": -0.03, "C11": 0.03, "C12": 0.0, "H1": 0.03, "H2": 0.07, "H3": 0.04, "H4": 0.04, "H5": 0.01, "H6": 0.02, "H7": 0.09, "H8": 0.01, "H9": 0.05, "H10": 0.03, "H11": 0.05, "H12": 0.02, "H13": 0.06, "H14": 0.08, "H15": 0.02, "H16": 0.03, "Br1": -0.18, "Br2": -0.11}, "mean_basin_volumes_Å3": {"C": 7.6, "H": 6.3, "O": 17.9, "Br": 35.1}}, "structure": {"cell": {"a": 5.704, "b": 7.035, "c": 15.638, "alpha": 77.29, "beta": 80.4, "gamma": 82.03}, "sites": [["C", "2i", -0.0018, 0.2323, 0.1234], ["C", "2i", 0.0093, 0.3581, 0.2661], ["C", "2i", 0.141, 0.3075, 0.1798], ["C", "2i", 0.149, 0.4295, 0.324], ["C", "2i", 0.1774, 0.2842, 0.4119], ["C", "2i", 0.1867, 0.1481, 0.055], ["C", "2i", 0.2068, 0.9803, 0.3477], ["C", "2i", 0.3023, 0.3787, 0.4681], ["C", "2i", 0.3088, 0.9707, 0.252], ["C", "2i", 0.3255, 0.0901, 0.3978], ["C", "2i", 0.3674, 0.1604, 0.1863], ["C", "2i", 0.4281, 0.1204, 0.0918], ["H", "2i", 0.0001, 0.25, 0.4462], ["H", "2i", 0.051, 0.5656, 0.34], ["H", "2i", 0.1002, 0.8831, 0.8326], ["H", "2i", 0.1339, 0.6554, 0.9056], ["H", "2i", 0.1389, 0.0102, 0.0453], ["H", "2i", 0.1972, 0.2484, -0.0093], ["H", "2i", 0.1945, 0.8889, 0.2274], ["H", "2i", 0.2066, 0.5203, 0.4768], ["H", "2i", 0.3257, 0.4628, 0.2895], ["H", "2i", 0.3125, 0.2852, 0.5333], ["H", "2i", 0.3374, -0.0032, 0.4632], ["H", "2i", 0.4833, 0.4042, 0.4353], ["H", "2i", 0.5058, 0.1186, 0.3652], ["H", "2i", 0.5092, 0.2211, 0.2074], ["H", "2i", 0.4535, 0.7746, 0.9483], ["H", "2i", 0.5225, -0.0255, 0.0922], ["O", "2i", 0.0305, 0.8977, 0.3813], ["O", "2i", 0.2018, 0.664, 0.7134], ["Br", "2i", 0.2464, 0.5675, 0.1112], ["Br", "2i", 0.3921, 0.206, 0.7366]], "relaxed_in": "r²SCAN+rVV10", "starting_structure": "a measured one from the Crystallography Open Database"}, "ground_state": {"method": "r²SCAN+rVV10", "program": "our DFT code", "energy_above_hull_meV_per_atom": 159, "magnetic_order": "none"}, "notes_on_the_results": {"notes": ["The remaining notes are on the crystal's structure and ground state.", "Its volume ends 6% smaller than in the measured structure from which it began. The calculation leaves out thermal and zero-point expansion."]}, "run_times": {"this_property": ["Our DFT code, r²SCAN+rVV10 single point with Bader charges (64 atoms, 72 k-points): 53 s on 16 vCPUs (Intel Xeon)."]}}